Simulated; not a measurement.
{"formula": "BaTi5O11", "space_group": "P2_1/c", "property": "pair of antisites", "of": {"defect": "Ba and Ti on each other's sites", "ends_as": "another defect, in which an exchanged atom lies far from the site that it was given", "charge": 0}, "method": {"name": "r²SCAN supercell, relaxed in a fixed cell", "program": "dft", "known_error": "It wasn't checked against measurement; in seven tests a larger cell changed it by up to 0.34 eV, and may change it by more where the two atoms aren't neighbours or leave their sites."}, "notes": ["Two nearby atoms of unlike elements, from among Ba and Ti, were exchanged in a supercell of 136 atoms that repeats every 9.9 Å, and all atoms were relaxed in the fixed cell.", "Only the neutral defect was calculated, though in a crystal with a gap a charged one may cost less.", "An element's sites are numbered in the order in which the structure lists them.", "The remaining notes are on the crystal's structure and ground state.", "In a wide-gap oxide of Ti, V, Nb, Ta, Mo or W, the gap in r²SCAN is typically 0 to 15% below the measured edge of absorption, by our tests."], "caution": "Some of these results are doubtful; see the notes after them.", "structure": {"cell": {"a": 7.545, "b": 14.091, "c": 9.939, "beta": 130.28}, "sites": [["Ba", "4e", 0.0344, 0.0823, 0.2346], ["Ti", "4e", 0.0239, 0.661, 0.6559], ["Ti", "4e", 0.2395, 0.1758, 0.6894], ["Ti", "4e", 0.295, 0.6611, 0.0512], ["Ti", "4e", 0.4764, 0.5095, 0.7314], ["Ti", "4e", 0.4906, 0.1743, 0.07], ["O", "4e", 0.0195, 0.6037, 0.84], ["O", "4e", 0.0123, 0.7477, 0.0063], ["O", "4e", 0.2114, 0.5716, 0.6713], ["O", "4e", 0.2346, 0.2394, 0.8709], ["O", "4e", 0.2474, 0.0871, 0.0254], ["O", "4e", 0.2666, 0.7412, 0.8749], ["O", "4e", 0.2809, 0.0833, 0.5835], ["O", "4e", 0.2991, 0.5909, 0.2281], ["O", "4e", 0.4799, 0.2412, 0.2428], ["O", "4e", 0.4988, 0.0979, 0.9119], ["O", "4e", 0.5063, 0.5745, 0.1065]], "relaxed_in": "r²SCAN", "starting_structure": "a measured one from the Crystallography Open Database"}, "values": {"energy_to_exchange_two_nearby_atoms_eV": 3.03}, "ground_state": {"method": "r²SCAN", "program": "dft", "energy_above_hull_meV_per_atom": 1, "magnetic_order": "none"}, "notes_on_the_results": {"notes": ["The cheapest pair is Ba–Ti3 (4.18 Å), whose exchange takes 3.03 eV.", "The exchanged Ti ends 1.6 Å and the exchanged Ba ends 1.8 Å from the site that it was given, so the energy is that of what the swap turns into, and not of a plain pair of antisites. The distances that shorten by 0.4 Å or more, to under 3.6 Å, are 1 O–Ti from 2.73 to 1.64 Å, 1 O–Ti from 2.67 to 1.89 Å, 2 O–Ti from 2.81 to 1.91 Å, 1 Ba–Ti from 4.18 to 3.40 Å, 1 Ba–Ti from 4.71 to 3.58 Å, 1 Ba–O from 3.41 to 2.71 Å and 25 more, which may include new bonds. Besides, 1 Ti, 1 Ba and 1 O move by 1.6 to 2.7 Å.", "The crystal's gap in r²SCAN is 3.14 eV, and the swap leaves no level deep in it, and no free electrons or holes.", "A learned potential (PET-OMat) gave DFT its first guess. It also pushed the atoms around this pair to look for other minima, and the lowest that it reached in that way led DFT to a higher form. Also relaxed: Ba–Ti3 (4.18 Å) from a pushed guess, 0.60 eV higher. Further pairs were relaxed only with that potential, which puts Ba–Ti1 (3.51 Å), Ba–Ti2 (3.94 Å), Ba–Ti1 (3.78 Å) and 8 more higher, though it can misrank them."]}, "run_times": {"this_property": ["The learned potential PET-OMat, relaxations of a supercell with an antisite pair (136 atoms, 12 defect positions): 3.4 min on 16 vCPUs (AMD EPYC).", "r²SCAN relaxation in a fixed cell, 3 runs (136 atoms, 4 k-points): from 60 s (6 steps) to 88 s (7 steps) on 16 vCPUs (AMD EPYC), summing to 3.7 min.", "r²SCAN single point, 6 runs: from 50 s (68 atoms, 24 k-points) to 2.0 min (136 atoms, 4 k-points, spin-polarised) on 16 vCPUs, summing to 8.3 min.", "r²SCAN single point (68 atoms, 8 k-points): 37 s on 4 vCPUs (AMD EPYC).", "Together these used 4.1 vCPU-hours.", "Its runs, timed or not, include those on the perfect crystal."]}}